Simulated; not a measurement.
{"formula": "K2FeGeTe4", "space_group": "I-42m", "property": "band gap", "method": {"name": "HSE06, without phonons or spin–orbit coupling", "program": "dft", "known_error": "In our tests on 44 magnetic insulators of 3d metals, HSE06 missed the measured gap, mostly an edge of absorption, by 0.7 eV on average, and was usually too wide."}, "notes": ["The least direct gap is taken within one spin.", "HSE06's band edges were sought on its k-mesh, at points where the ground state's bands lie at or near their edges, and where its own levels pointed to a narrower gap. So a place that symmetry doesn't fix is usually taken from those bands, and is only rough.", "HSE06 can open a false gap in a magnetic chalcogenide, pnictide or intermetallic compound of V, Cr, Fe, Co or Ni that is really a metal, or make a real gap far too wide: in one of our tests three times the measured one.", "HSE06 with spin–orbit coupling isn't set up here for magnets.", "Spin–orbit coupling, which is left out, may change this gap.", "Coordinates of k are in the reciprocal axes of the conventional cell.", "The remaining notes are on the crystal's structure and ground state.", "r²SCAN+rVV10 can choose the wrong magnetic order, or give one to a crystal that really has none."], "caution": "The crystal's structure or ground state is in some doubt; see the notes after the results.", "structure": {"cell": {"a": 8.484, "c": 7.026}, "sites": [["K", "4c", 0, 0.5, 0], ["Fe", "2a", 0, 0, 0], ["Ge", "2b", 0, 0, 0.5], ["Te", "8i", 0.1644, 0.1644, 0.2526]], "relaxed_in": "r²SCAN+rVV10", "starting_structure": "a calculated one from the Alexandria database"}, "values": {"band_gap_eV": 1.0, "gap_type": "indirect", "valence_top_at": "near k = (0.33, 0.33, 0)", "conduction_bottom_at": "zone-boundary point k = (1, 0, 0)", "least_direct_gap_eV": 1.5, "least_direct_gap_at": "zone-boundary point k = (1, 0, 0)", "band_gap_with_spin_orbit_eV": null}, "ground_state": {"method": "r²SCAN+rVV10", "program": "dft", "energy_above_hull_meV_per_atom": 20, "band_gap_eV": 0.21, "band_gap_with_spin_orbit_eV": 0.23, "magnetic_order": "ferromagnetic"}, "notes_on_the_results": {"notes": ["Both edges belong to the majority spin.", "The remaining notes are on the crystal's structure and ground state.", "A distortion to a lower symmetry shifts atoms by up to 0.02 Å, which is averaged out in the structure that is given.", "Calculated moments can open a gap as narrow as this crystal's in one that is really a metal, as r²SCAN's do in TaSe₂, though a real gap may also be wider."]}, "run_times": {"this_property": ["HSE06 single point with band energies (8 atoms, 3×3×3 k-mesh, bands at 6 k-points, spin-polarised): 77 s on 16 vCPUs (Intel Xeon)."]}}